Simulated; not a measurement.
{"formula": "YGeSb", "space_group": "Cmcm", "property": "optical response and colour of a metal", "method": {"name": "r²SCAN", "program": "dft", "known_error": "In our tests on 21 metals, its reflectance near 633 nm missed the measured one by 4 percentage points in the median, but by 19 to 28 in copper, TiN and AuAl₂, and in an earlier test by 38 in VN."}, "notes": ["The spectrum is that of independent particles, without local fields or spin–orbit coupling. The free electrons' damping isn't calculated, but taken as 0.1 eV. The transitions between bands are smeared by 0.1 eV, and their lifetimes, which would smooth peaks and dips, are left out.", "A reflectance is a flat surface's at normal incidence, and the colour is that of its mirror reflection in daylight. They and ε are means over polarisations. The film is free-standing and has that mean ε, and the sunlight is AM1.5G. The sphere is far smaller than the wavelength, and a value for a range is a mean over photon energy.", "The lowest plasmon is taken as the first energy at which ε₁ rises through zero with an ε₂ under 2, or under 5 if that zero is sharp. The strongest peak of energy loss can lie far higher. Over 8 eV ε₁ often grazes zero, so the plasmon can be many eV wide, and another zero could have counted. Its energy hasn't been tested against measurement."], "structure": {"cell": {"a": 4.318, "b": 16.529, "c": 4.065}, "sites": [["Y", "4c", 0, 0.1, 0.25], ["Ge", "4c", 0, 0.4512, 0.25], ["Sb", "4c", 0, 0.7479, 0.25]], "relaxed_in": "r²SCAN", "starting_structure": "a calculated one from the Alexandria database"}, "values": {"unscreened_plasma_energy_of_free_electrons_eV": 5.1, "least_unscreened_plasma_energy_over_polarisations_eV": 2.04, "polarisation_of_plasmon_and_onset": "along a", "lowest_plasmon_eV": 15.36, "interband_onset_eV": null, "reflectance_percent": {"450 nm": 50, "550 nm": 49, "633 nm": 52, "650 nm": 53}, "permittivity_at_633_nm": {"ε1": 0.73, "ε2": 15}, "interband_ε2": {"0.5 eV": 44, "0.75 eV": 39, "1 eV": 32, "1.25 eV": 23, "1.5 eV": 17, "2 eV": 14, "3 eV": 16, "5 eV": 9.3}, "colour_CIELAB": {"L*": 76, "a*": 1, "b*": 0, "C*": 1}, "sunlight_absorbed_by_an_opaque_piece_percent": 41, "daylight_through_a_10_nm_film_percent": 28, "width_of_hyperbolic_range_eV": 0.0, "absorption_of_a_small_sphere_in_water_um2_per_um3": {"400 to 700 nm": 15, "700 to 1350 nm": 4.7}, "mean_interband_ε2_from_800_to_2500_nm": 31}, "ground_state": {"method": "r²SCAN", "program": "dft", "energy_above_hull_meV_per_atom": 142, "magnetic_order": "none"}, "notes_on_the_results": {"notes": ["The free electrons' plasma energy is 5.10 eV (6.5 along a, 2.0 along b and 5.6 along c). The plasmon is given for light polarised along a, where the crystal conducts best. With the transitions between bands, the lowest plasmon lies at 15.36 eV, where that polarisation's ε₁ rises through zero and ε₂, with the free electrons' part, is 0.17.", "For light polarised along a, the ε₂ of the transitions between bands is already over 1 at 0.3 eV, the lowest energy that is looked at, so no onset is given. A clear window, in which it stays under 1 just above the plasmon, is looked for only where the plasmon lies under 5 eV.", "At 633 nm, by axis, ε is −3.1 + 13i along a, 13 + 15i along b and −7.4 + 16i along c. Depending on the polarisation, it reflects 52% along a, 44% along b and 61% along c, a contrast of 17 points.", "The absorption of a small sphere of it in water has no strong, clear peak between 0.5 and 5 eV, but rises to 58 μm² per μm³ by 5 eV. The sphere's plasmon needs ε₁ near −3.5 and a small ε₂.", "From 0.36 eV to 4.00 eV, ε₁ is negative for one polarisation and positive for another. But to count as hyperbolic it has to be larger in size than ε₂ in both, and no such range is 0.05 eV wide. Within that stretch it comes nearest at 1.28 eV, where ε is −26 + 23i along a, 14 + 17i along b and −25 + 30i along c."]}, "run_times": {"this_property": ["r²SCAN single point with independent-particle optics (6 atoms, 432 k-points, 216-point k-mesh for the optics, 93 bands, k·p interpolation between the k-points): 58 s on 4 vCPUs (AMD EPYC)."]}}